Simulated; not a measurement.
{"formula": "LaNi2AsN", "space_group": "Cmcm", "property": "shifts of the vibrations at Γ with pressure", "method": {"name": "harmonic modes at Γ, from force constants by perturbation theory in r²SCAN, in cells with 2% less and more volume, with the shape and atoms relaxed", "program": "The DFT code, with our own scripts for the modes and their slopes", "known_error": "In our only test on a metal, Sb, the slope was nearly twice the measured one, while in 14 insulators without moments, half of 62 measured slopes, all under 10 cm⁻¹ per GPa, were met within 0.4."}, "notes": ["A Grüneisen parameter is −d ln ν/d ln V, and a slope is that times the frequency over the bulk modulus, both at zero pressure and 0 K.", "In our tests, two codes' Grüneisen parameters differed by up to 0.15 for lines above 170 cm⁻¹, and mostly by up to 0.4 for those from 90 to 150, and none under 90 was compared. For a line near 90 cm⁻¹ that pressure softens fast, they were −5.9 and −4.4.", "In our tests on 20 non-magnetic metals in r²SCAN, 1.5 times the k-points along each axis changed the highest line's Grüneisen parameter by 3% or less in 18, and by 10 and 14% in the other two.", "The k-points can move a metal's low modes far: in our tests a denser mesh raised one by half in one metal, and made a large imaginary one real in another."], "caution": "Some of these results are doubtful; see the notes after them.", "structure": {"cell": {"a": 3.702, "b": 11.374, "c": 6.919}, "sites": [["La", "4c", 0, 0.4616, 0.25], ["Ni", "8f", 0, 0.1689, 0.0533], ["As", "4c", 0, 0.7319, 0.25], ["N", "4a", 0, 0, 0]], "relaxed_in": "r²SCAN", "starting_structure": "a calculated one from the Materials Project"}, "values": {"highest_mode_slope_cm-1_per_GPa": 6.0, "highest_mode_gruneisen_parameter": 1.69, "least_gruneisen_parameter_of_modes_from_50_cm-1": 1.01, "modes": [{"frequency_cm-1": 91, "symmetry": "B1g", "allowed_in": "Raman", "gruneisen_parameter": 2.8, "slope_cm-1_per_GPa": 1.8, "kinetic_energy_and_motion": "La 84%"}, {"frequency_cm-1": 110, "symmetry": "Ag", "allowed_in": "Raman", "gruneisen_parameter": 1.2, "slope_cm-1_per_GPa": 0.9, "kinetic_energy_and_motion": "La 80%, As 20%"}, {"frequency_cm-1": 110, "symmetry": "B1u", "allowed_in": "infrared", "gruneisen_parameter": 1.3, "slope_cm-1_per_GPa": 1.0, "kinetic_energy_and_motion": "La 56%, As 24%, Ni 19%"}, {"frequency_cm-1": 120, "symmetry": "B1g", "allowed_in": "Raman", "gruneisen_parameter": 2.0, "slope_cm-1_per_GPa": 1.6, "kinetic_energy_and_motion": "Ni 56%, As 27%, La 16%; turns Ni₂N groups"}, {"frequency_cm-1": 122, "symmetry": "B3u", "allowed_in": "infrared", "gruneisen_parameter": 1.9, "slope_cm-1_per_GPa": 1.6, "kinetic_energy_and_motion": "La 58%, Ni 23%, As 19%"}, {"frequency_cm-1": 132, "symmetry": "B3g", "allowed_in": "Raman", "gruneisen_parameter": 2.4, "slope_cm-1_per_GPa": 2.1, "kinetic_energy_and_motion": "La 53%, Ni 40%"}, {"frequency_cm-1": 136, "symmetry": "Au", "allowed_in": "neither Raman nor infrared", "gruneisen_parameter": 2.5, "slope_cm-1_per_GPa": 2.3, "kinetic_energy_and_motion": "Ni 100%; shifts Ni₂N groups"}, {"frequency_cm-1": 149, "symmetry": "B3g", "allowed_in": "Raman", "gruneisen_parameter": 2.8, "slope_cm-1_per_GPa": 2.9, "kinetic_energy_and_motion": "Ni 89%; turns Ni₂N groups"}, {"frequency_cm-1": 149, "symmetry": "B1u", "allowed_in": "infrared", "gruneisen_parameter": 1.1, "slope_cm-1_per_GPa": 1.1, "kinetic_energy_and_motion": "Ni 92%; shifts Ni₂N groups"}, {"frequency_cm-1": 158, "symmetry": "Ag", "allowed_in": "Raman", "gruneisen_parameter": 2.0, "slope_cm-1_per_GPa": 2.1, "kinetic_energy_and_motion": "Ni 59%, As 35%; turns Ni₂N groups"}, {"frequency_cm-1": 160, "symmetry": "B2g", "allowed_in": "Raman", "gruneisen_parameter": 3.1, "slope_cm-1_per_GPa": 3.4, "kinetic_energy_and_motion": "Ni 100%; turns Ni₂N groups"}, {"frequency_cm-1": 167, "symmetry": "B2u", "allowed_in": "infrared", "gruneisen_parameter": 1.5, "slope_cm-1_per_GPa": 1.6, "kinetic_energy_and_motion": "La 49%, Ni 47%"}, {"frequency_cm-1": 193, "symmetry": "Ag", "allowed_in": "Raman", "gruneisen_parameter": 2.54, "slope_cm-1_per_GPa": 3.3, "kinetic_energy_and_motion": "Ni 99%; stretches Ni–N symmetrically"}, {"frequency_cm-1": 196, "symmetry": "B2u", "allowed_in": "infrared", "gruneisen_parameter": 2.7, "slope_cm-1_per_GPa": 3.6, "kinetic_energy_and_motion": "Ni 98%; shifts Ni₂N groups"}, {"frequency_cm-1": 200, "symmetry": "B3g", "allowed_in": "Raman", "gruneisen_parameter": 1.52, "slope_cm-1_per_GPa": 2.1, "kinetic_energy_and_motion": "La 42%, As 31%, Ni 27%"}, {"frequency_cm-1": 218, "symmetry": "B1g", "allowed_in": "Raman", "gruneisen_parameter": 3.09, "slope_cm-1_per_GPa": 4.6, "kinetic_energy_and_motion": "As 66%, Ni 34%; stretches Ni–As"}, {"frequency_cm-1": 223, "symmetry": "B2u", "allowed_in": "infrared", "gruneisen_parameter": 1.39, "slope_cm-1_per_GPa": 2.1, "kinetic_energy_and_motion": "As 77%"}, {"frequency_cm-1": 226, "symmetry": "B3u", "allowed_in": "infrared", "gruneisen_parameter": 2.49, "slope_cm-1_per_GPa": 3.8, "kinetic_energy_and_motion": "As 58%, Ni 42%; stretches Ni–As"}, {"frequency_cm-1": 232, "symmetry": "B1u", "allowed_in": "infrared", "gruneisen_parameter": 2.28, "slope_cm-1_per_GPa": 3.6, "kinetic_energy_and_motion": "Ni 42%, As 36%, N 22%; stretches Ni–As"}, {"frequency_cm-1": 232, "symmetry": "Ag", "allowed_in": "Raman", "gruneisen_parameter": 2.32, "slope_cm-1_per_GPa": 3.6, "kinetic_energy_and_motion": "As 44%, Ni 42%; stretches Ni–As"}, {"frequency_cm-1": 239, "symmetry": "B1u", "allowed_in": "infrared", "gruneisen_parameter": 2.09, "slope_cm-1_per_GPa": 3.4, "kinetic_energy_and_motion": "N 74%, As 18%"}, {"frequency_cm-1": 245, "symmetry": "B3g", "allowed_in": "Raman", "gruneisen_parameter": 2.28, "slope_cm-1_per_GPa": 3.8, "kinetic_energy_and_motion": "As 51%, Ni 45%; stretches Ni–As"}, {"frequency_cm-1": 247, "symmetry": "B3u", "allowed_in": "infrared", "gruneisen_parameter": 1.79, "slope_cm-1_per_GPa": 3.0, "kinetic_energy_and_motion": "N 96%; bends Ni₂N groups"}, {"frequency_cm-1": 307, "symmetry": "Au", "allowed_in": "neither Raman nor infrared", "gruneisen_parameter": 1.4, "slope_cm-1_per_GPa": 2.9, "kinetic_energy_and_motion": "N 100%; bends Ni₂N groups"}, {"frequency_cm-1": 422, "symmetry": "B2u", "allowed_in": "infrared", "gruneisen_parameter": 1.01, "slope_cm-1_per_GPa": 2.9, "kinetic_energy_and_motion": "N 100%; bends Ni₂N groups"}, {"frequency_cm-1": 510, "symmetry": "B1u", "allowed_in": "infrared", "gruneisen_parameter": 1.65, "slope_cm-1_per_GPa": 5.7, "kinetic_energy_and_motion": "N 92%; stretches Ni–N antisymmetrically"}, {"frequency_cm-1": 524, "symmetry": "B2u", "allowed_in": "infrared", "gruneisen_parameter": 1.69, "slope_cm-1_per_GPa": 6.0, "kinetic_energy_and_motion": "N 93%; stretches Ni–N antisymmetrically"}], "bulk_modulus_GPa": 148, "percent_change_of_axes_for_1_percent_of_volume": {"a": 0.28, "b": 0.38, "c": 0.33}}, "ground_state": {"method": "r²SCAN", "program": "dft", "energy_above_hull_meV_per_atom": 0, "magnetic_order": "none"}, "notes_on_the_results": {"notes": ["If it's really a metal, free electrons largely hide the infrared lines.", "A separate calculation of its harmonic spectrum, by frozen waves, found no imaginary mode at its own wavevectors."]}, "run_times": {"this_property": ["r²SCAN relaxation in a fixed cell, 6 runs (10 atoms, 600 k-points): from 15 s (2 steps) to 22 s (4 steps) on 16 vCPUs (AMD EPYC), summing to 1.8 min.", "r²SCAN DFPT Γ-point phonons with their ground state, 3 runs (10 atoms, 600 k-points): 22 to 26 min each on 16 vCPUs (AMD EPYC), summing to 74 min.", "Together these used 20 vCPU-hours."]}}